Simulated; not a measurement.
{"formula": "VP4O12", "space_group": "C2/c", "property": "magnetic ground state among collinear orders", "method": {"name": "r²SCAN+U (U = 1 eV on V)", "program": "dft", "known_error": "On oxides and halides with a U in our tests, it told rightly whether a magnet has a net moment or is an antiferromagnet in 158 of 184, missed measured ordered moments by 0.3 μB on average, and gave an order to 10 of 11 that really have none. Its competing phases and elements may have used any of our builds. Put on one zero, their energies agreed within 0.13 meV per atom in nine of ten, but about one magnetic run in fifty ended in another state."}, "notes": ["The moments are spins alone, and a site's is that within a sphere whose radius is about 0.4 of its atom's shortest bond.", "A label such as O3 counts that element's sites, in the structure's order.", "A U can give moments to a compound with one d electron that really has none, as it does the metal SrVO₃, and VO₂, whose ions really pair."], "caution": "Some of these results are doubtful; see the notes after them.", "structure": {"cell": {"a": 11.638, "b": 8.148, "c": 9.799, "beta": 116.72}, "sites": [["V", "4c", 0.25, 0.25, 0], ["P", "8f", -0.0089, 0.242, 0.0291], ["P", "8f", 0.1827, 0.0075, 0.6974], ["O", "8f", 0.0294, 0.3887, 0.4026], ["O", "8f", 0.0536, 0.0922, 0.1502], ["O", "8f", 0.0753, 0.2448, 0.944], ["O", "8f", 0.1428, 0.1602, 0.5855], ["O", "8f", 0.2287, 0.066, 0.8578], ["O", "8f", 0.2259, 0.4025, 0.8343]], "relaxed_in": "r²SCAN+U (U = 1 eV on V)", "starting_structure": "a calculated one from the Materials Project"}, "values": {"magnetic_order": "antiferromagnetic", "kind_of_order_is_decided_in_this_method": false, "net_moment_μB_per_formula_unit": 0.0, "site_moments_μB": {"V": [0.83, -0.83], "O3": [0.03, -0.03]}, "list_of_orders": [{"order": "the ground state's order (spins opposed in all of the V–V pairs at 5.68 Å, all at 6.37 Å and none at 7.10 Å)", "energy_meV_per_magnetic_atom": -0.5}, {"order": "spins opposed in none of the V–V pairs at 5.68 Å, all at 6.37 Å and all at 7.10 Å", "energy_meV_per_magnetic_atom": -0.4}, {"order": "spins opposed in half of the V–V pairs at 5.68 Å, half at 6.37 Å and none at 7.10 Å", "energy_meV_per_magnetic_atom": -0.2}, {"order": "spins opposed in half of the V–V pairs at 5.68 Å, half at 6.37 Å and half at 7.10 Å", "energy_meV_per_magnetic_atom": -0.1}, {"order": "parallel spins", "energy_meV_per_magnetic_atom": 0}]}, "ground_state": {"method": "r²SCAN+U", "program": "dft", "energy_above_hull_meV_per_atom": 38}, "notes_on_the_results": {"notes": ["By their coarse meshes of k-points, the list's energies can be several meV off.", "The lowest orders that were compared lie within 1 meV per magnetic atom of each other, so in this method the crystal would order only below about 10 K, if at all, unless other pairs of spins couple more strongly.", "Another structure of this formula, one from the Materials Project in space group Pbcn, lies 19 meV per atom below the crystal.", "The magnetic order is undecided, since the lowest states are too close to rank with confidence. One of them has a net moment of 1.0 μB per formula unit, and the values are for another. Spins are opposed in all of the V–V pairs at 5.68 Å and in all at 6.37 Å. The spins form alternating (001) layers, 4.4 Å apart.", "This is the lowest state found from eight collinear starts. The list's distances and energies, per V, are from rougher runs with fewer k-points, on the structure relaxed from parallel spins. With the full k-points, and relaxed only where that promised a gain, this state lies 0.5 meV per V below parallel spins. Relaxing this order promised next to no gain, so its structure is the one to which the parallel start relaxed. The gap depends on the order: in r²SCAN+U and on the same k-points, another state, with a net moment of 1.0 μB per formula unit, has a gap that is 0.20 eV narrower. The list leaves out further states, from −0.1 up.", "The electrons with a U may settle in several states, and this is the lowest that a search found in this cell."]}}